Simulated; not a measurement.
{"formula": "Zn2GeSiN4", "space_group": "P2_1", "property": "Seebeck coefficient against doping and temperature", "of": {"carriers": "electrons"}, "method": {"name": "Boltzmann equation at a constant relaxation time, on HSE06's bands with spin–orbit coupling, as our own script fitted them to its levels and r²SCAN's", "program": "The DFT code and BoltzTraP2 26.3.1", "known_error": "In our only tests with gaps over 1 eV in r²SCAN, on three oxides and TiCoSb, whose gaps reach 2.2 eV, it fell short of all 14 measured coefficients, typically by a third."}, "notes": ["BoltzTraP2 interpolated the bands from 348 k-points that symmetry leaves distinct, and misses further points near the edges by about 2 meV.", "Each mass is that of one parabolic band with as many electrons and the same conductivity or Seebeck coefficient.", "The values without an axis are for grains of all orientations side by side. In so low a symmetry the axes are the conductivity's principal ones, which are found anew at each doping and temperature.", "While one sign of carrier conducts, the coefficient depends on how the relaxation time changes with energy, and not on its length. The second set of values has scattering in proportion to the density of states, which in doped crystals missed measurements by more, nearly always falling short, and sometimes had the wrong sign.", "The highest power factor is sought among the dopings of 10¹⁷ to 10²¹ per cm³ that give the coefficient the carriers' own sign, and leave the Fermi level within 0.5 eV of the gap.", "Doping only moves the Fermi level in the static crystal's bands, which is crude at 10²¹ per cm³. Phonon drag and polarons are left out, and whether the crystal can be so doped or so heated isn't calculated.", "The remaining notes are on the crystal's structure and ground state.", "The gap in r²SCAN is typically 20 to 30% too narrow, by our tests."], "caution": "Some of these results are doubtful; see the notes after them.", "structure": {"cell": {"a": 5.343, "b": 5.098, "c": 6.342, "beta": 90.25}, "sites": [["Zn", "2a", 0.0787, 0, 0.3721], ["Zn", "2a", 0.4106, 0.5009, 0.8788], ["Ge", "2a", 0.4245, 0.503, 0.3704], ["Si", "2a", 0.0742, -0.0011, 0.8786], ["N", "2a", 0.0573, 0.3423, 0.9035], ["N", "2a", 0.091, 0.4007, 0.3482], ["N", "2a", 0.3864, 0.8991, 0.8603], ["N", "2a", 0.4361, 0.8653, 0.3879]], "relaxed_in": "r²SCAN", "starting_structure": "a calculated one from the Materials Project"}, "values": {"net_doping_per_cm3": [1e+18, 1e+19, 1e+20, 1e+21], "seebeck_coefficient_microvolt_per_K": {"300 K": [-332, -151, -41, null], "600 K": [-422, -230, -80, null], "900 K": [-476, -281, -113, null]}, "seebeck_coefficient_with_scattering_by_density_of_states_microvolt_per_K": {"300 K": [-283, -112, -22, null], "600 K": [-372, -184, -47, null], "900 K": [-424, -230, -71, null]}, "seebeck_coefficient_by_axis_microvolt_per_K": {"best conducting": {"300 K": [-332, -151, -41, null], "600 K": [-422, -230, -79, null], "900 K": [-476, -281, -113, null]}, "second": {"300 K": [-332, -151, -41, null], "600 K": [-422, -230, -80, null], "900 K": [-477, -282, -114, null]}, "third": {"300 K": [-332, -151, -41, null], "600 K": [-422, -230, -80, null], "900 K": [-476, -281, -113, null]}}, "conductivity_over_relaxation_time_1e18_per_ohm_m_s": {"300 K": [0.097, 0.95, 8.6, null], "600 K": [0.093, 0.92, 8.5, null], "900 K": [0.09, 0.89, 8.3, null]}, "conductivity_over_relaxation_time_by_axis_1e18_per_ohm_m_s": {"best conducting": {"300 K": [0.099, 0.98, 8.8, null], "600 K": [0.095, 0.94, 8.6, null], "900 K": [0.092, 0.91, 8.4, null]}, "second": {"300 K": [0.097, 0.95, 8.6, null], "600 K": [0.093, 0.92, 8.5, null], "900 K": [0.09, 0.89, 8.3, null]}, "third": {"300 K": [0.095, 0.94, 8.4, null], "600 K": [0.092, 0.91, 8.3, null], "900 K": [0.088, 0.87, 8.1, null]}}, "fermi_level_above_the_conduction_band_bottom_eV": {"300 K": [-0.03, 0.05, 0.26, null], "600 K": [-0.12, 0.01, 0.25, null], "900 K": [-0.23, -0.04, 0.23, null]}, "conductivity_mass_in_electron_masses": {"300 K": [0.29, 0.3, 0.33, null], "600 K": [0.3, 0.31, 0.33, null], "900 K": [0.31, 0.32, 0.34, null]}, "seebeck_mass_in_electron_masses": {"300 K": [0.28, 0.28, 0.3, null], "600 K": [0.29, 0.29, 0.3, null], "900 K": [0.29, 0.29, 0.3, null]}, "highest_power_factor_over_relaxation_time_1e10_W_per_m_K2_s": {"300 K": 2.2, "600 K": 6.0, "900 K": 11}, "doping_at_that_power_factor_per_cm3": {"300 K": 1e+19, "600 K": 4e+19, "900 K": 7e+19}, "seebeck_coefficient_at_that_power_factor_microvolt_per_K": {"300 K": -130, "600 K": -135, "900 K": -134}, "gap_of_these_bands_eV": 4.16}, "ground_state": {"method": "r²SCAN", "program": "dft", "energy_above_hull_meV_per_atom": 6, "magnetic_order": "none"}, "notes_on_the_results": {"notes": ["The bands are r²SCAN's, corrected by a fit to HSE06's own levels at 41 k-points. Near the edges the fit misses a point that is left out of it by about 5 meV, on average.", "The bands have a gap of 4.16 eV, against a gap of 3.17 eV in r²SCAN with spin–orbit coupling.", "Within 0.3 eV of their bottom, the conduction bands have minima at Γ (one valley).", "A null Seebeck coefficient at one doping is where the Fermi level would lie over 0.5 eV beyond the gap, which wasn't calculated."]}, "run_times": {"this_property": ["r²SCAN+SOC single point with band energies, 6 runs (16 atoms, 54 k-points): from 11 s (bands at 11 k-points) to 41 s (bands at 111 k-points) on 16 vCPUs, summing to 2.8 min.", "Gaussian-process model of a hybrid's correction to the bands, 3 runs: 2 to 4 s each on 4 vCPUs (AMD EPYC), summing to 8 s.", "HSE06+SOC single point with band energies, 2 runs (16 atoms, 24 k-points, light settings): 97 s (bands at 12 k-points) and 2.2 min (bands at 18 k-points) on 16 vCPUs (AMD EPYC).", "BoltzTraP2, band interpolation and Boltzmann transport (16 atoms, 18 bands, 348 irreducible k-points): 9 s on 4 vCPUs (AMD EPYC).", "BoltzTraP2, band interpolation and search for valleys (16 atoms, 18 bands, 348 irreducible k-points): 5 s on 4 vCPUs (AMD EPYC).", "Together these used 1.8 vCPU-hours."]}}